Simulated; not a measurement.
{"formula": "Li2In2SiS6", "space_group": "Cc", "property": "relaxed structure and ground state", "method": {"name": "r²SCAN", "program": "dft", "in_general": "The crystal is relaxed with density functional theory in a plane-wave PAW code, using r²SCAN, a meta-GGA functional, with spin. DFT starts from a learned potential's guess (PET-MAD or PET-OMat) where that lies near the starting structure, and from the starting structure too where the guess goes far. A few collinear magnetic orders are tried wherever a moment survives, and the relaxation keeps the starting symmetry unless such an order lowers it. All this is at 0 K, for perfectly ordered crystals, without zero-point energy, spin–orbit coupling, a Hubbard U or long-range dispersion forces."}, "structure": {"cell": {"a": 12.17, "b": 7.077, "c": 12.15, "beta": 110.04}, "sites": [["Li", "4a", 0, 0.101, 0], ["Li", "4a", 0.2082, 0.2937, 0.6599], ["In", "4a", 0.0218, 0.4022, 0.3093], ["In", "4a", 0.344, 0.0694, 0.0046], ["Si", "4a", 0.2741, 0.2322, 0.2483], ["S", "4a", 0.0159, 0.2545, 0.4916], ["S", "4a", 0.2007, 0.2563, 0.0638], ["S", "4a", 0.2065, 0.0142, 0.7998], ["S", "4a", 0.2259, 0.4768, 0.3226], ["S", "4a", 0.3953, 0.2293, 0.6189], ["S", "4a", 0.4587, 0.2428, 0.3046]], "relaxed_in": "r²SCAN", "starting_structure": "a measured one from the Crystallography Open Database", "before_relaxation": {"space_group": "Cc", "cell": {"a": 12.074, "b": 7.022, "c": 12.08, "beta": 110.06}, "sites": [["Li", "4a", 0, 0.0979, 0], ["Li", "4a", 0.2106, 0.3069, 0.6538], ["In", "4a", 0.0235, 0.402, 0.3089], ["In", "4a", 0.3443, 0.0703, 0.0039], ["Si", "4a", 0.2761, 0.2326, 0.2491], ["S", "4a", 0.0171, 0.2553, 0.4912], ["S", "4a", 0.2023, 0.2611, 0.0637], ["S", "4a", 0.2066, 0.0141, 0.7994], ["S", "4a", 0.2287, 0.4776, 0.3252], ["S", "4a", 0.397, 0.2287, 0.6183], ["S", "4a", 0.4616, 0.2431, 0.3035]]}}, "values": {"volume_Å3_per_atom": 22.34, "density_g_per_cm3": 3.13, "formation_energy_eV_per_atom": -1.041, "cohesive_energy_eV_per_atom": 3.8, "band_gap_eV": 2.65, "least_direct_gap_eV": 2.65, "magnetic_order": "none"}, "measured": ["Measured at an unlisted temperature: a = 12.074 Å, b = 7.022 Å, c = 12.080 Å and β = 110.06° (Yin et al., Inorganic Chemistry, 2012; COD 4329223). The relaxed volume is 2.2% larger. In the measured cell, the relaxed fractional coordinates put every atom within 0.12 Å of its measured place."], "notes_on_the_results": {"notes": ["Relaxed Li₂In₂SiS₆: space group Cc, 22 atoms in the primitive cell, 22.34 Å³ per atom, 3.13 g/cm³", "Neighbours: Li1 and Li2 have 4 S at 2.51 to 2.61 Å [LiS₄, with angles of 88 to 124°]. In1 and In2 have 4 S at 2.47 to 2.52 Å [InS₄ tetrahedron, angles 94 to 119°]. Si has 4 S (2 at 2.11, 1 at 2.12 and 1 at 2.13 Å) [SiS₄ tetrahedron, angles 105 to 114°]. S1 and S5 have 2 In at 2.47 to 2.49 Å and 2 Li at 2.53 to 2.54 Å. S2, S3, S4 and S6 have 1 Si at 2.11 to 2.13 Å, 1 In at 2.48 to 2.52 Å and 1 Li at 2.51 to 2.61 Å. The shortest Li–Si distance is 3.53 Å, In–Si 3.54 Å, In–In 3.72 Å, Li–Li 3.82 Å and Li–In 3.83 Å.", "DFT ends in this structure both from the starting structure and from a learned potential's guess.", "Formation energy: −1.041 eV per atom, from bcc Li (space group Im-3m), tetragonal In (space group I4/mmm), Si (space group Fd-3m) and orthorhombic S₈ (space group Fddd).", "Magnetism: no moments survive from a start with parallel spins.", "Band gap (r²SCAN): 2.65 eV, direct, at Γ."]}, "run_times": {"this_calculation": ["The learned potential PET-MAD, first guess at the structure, which DFT may not use (22 atoms): 13 s on 4 vCPUs (AMD EPYC).", "r²SCAN single point, 3 runs (22 atoms): from 13 s (24 k-points, spin-polarised) to 16 s (81 k-points) on 16 vCPUs (AMD EPYC), summing to 44 s.", "r²SCAN relaxation, 2 runs (22 atoms, 5 steps): 7 s (15 k-points) and 15 s (24 k-points) on 16 vCPUs (AMD EPYC).", "r²SCAN single point with band energies (22 atoms, 24 k-points, bands at 54 k-points): 19 s on 16 vCPUs (AMD EPYC).", "r²SCAN single point with band energies (22 atoms, 24 k-points, bands at 5 k-points): 19 s on 4 vCPUs (AMD EPYC).", "Together these used 25 vCPU-minutes."]}}